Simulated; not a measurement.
{"formula": "Eu3RuO7", "space_group": "Cmcm", "property": "relaxed structure and formation energy", "method": {"name": "r²SCAN", "program": "dft", "known_error": "On oxides and halides in our tests, it missed measured formation enthalpies by 0.07 eV per atom and volumes by 1% on average. Its competing phases and elements may have used any of our builds. Put on one zero, their energies agreed within 0.13 meV per atom in nine of ten, but about one magnetic run in fifty ended in another state."}, "notes": ["A learned potential took the relaxation's first steps, and DFT finished it. No distortion of lower symmetry was looked for, except any that an order of spins or orbitals brings, so the crystal may be unstable against one.", "The hull is built from a list of measured and predicted phases of these elements, in the same method. Most of those were relaxed by a learned potential and then loosely by DFT, which in a few left the potential's cell as it was.", "In our tests the cohesive energies of 22 transition metals missed by 0.4 eV per atom on average, and a compound carries its elements' errors in proportion.", "A label such as Eu1 counts that element's sites, in the structure's order.", "The formation energy is relative to distorted bcc Eu (antiferromagnetic in r²SCAN), hcp Ru and O₂ molecules.", "Our list of phases has no other structure of this formula, so none was compared.", "r²SCAN puts Eu's filled 4f levels too high, which narrows the gap of a compound of divalent Eu or closes it, and its volume can be 5% too small. It also binds trivalent Eu too weakly, by about 0.6 eV for each Eu atom beyond its usual error, in our test against measurement.", "Its gap is called direct or indirect in the zone of the magnetic cell, which is twice as large as the crystal's primitive cell and folds its bands.", "Beside the open 4f shell of trivalent Ce, Eu or Yb, the gap in r²SCAN usually opens at the 4f levels, and was 4 to 8 times too narrow in our tests on five oxides.", "The calculation leaves out spin–orbit coupling, which is strong on Ru, and can change or remove the moments, and with them the order and any gap.", "r²SCAN can choose the wrong magnetic order, or give one to a crystal that really has none."], "caution": "Some of these results are doubtful; see the notes after them.", "structure": {"cell": {"a": 10.734, "b": 7.251, "c": 7.468}, "sites": [["Eu", "4a", 0, 0, 0], ["Eu", "8g", 0.2261, 0.3017, 0.25], ["Ru", "4b", 0, 0.5, 0], ["O", "4c", 0, 0.4172, 0.25], ["O", "8g", 0.1309, 0.0279, 0.25], ["O", "16h", 0.1263, 0.3118, 0.539]], "relaxed_in": "r²SCAN", "before_relaxation": {"source": "a measured one from the Crystallography Open Database", "space_group": "Cmcm", "cell": {"a": 10.693, "b": 7.309, "c": 7.411}, "sites": [["Eu", "4a", 0, 0, 0], ["Eu", "8g", 0.2238, 0.3045, 0.25], ["Ru", "4b", 0, 0.5, 0], ["O", "4c", 0, 0.4174, 0.25], ["O", "8g", 0.1318, 0.0269, 0.25], ["O", "16h", 0.127, 0.3148, 0.5396]]}}, "values": {"formation_energy_eV_per_atom": -2.578, "energy_above_hull_meV_per_atom": 0, "cohesive_energy_eV_per_atom": 5.55, "band_gap_eV": 0.44, "gap_is_direct": true, "least_direct_gap_eV": 0.44, "density_g_per_cm3": 7.64, "volume_Å3_per_atom": 13.21, "magnetic_order": "antiferromagnetic", "kind_of_order_is_decided_in_this_method": true, "net_moment_μB_per_formula_unit": 0.0, "dimensions_of_bonding": 3, "is_polar": false, "nearest_neighbours_Å": {"Ru–O": 1.95, "Eu–O": 2.23}, "neighbours": {"Eu1": "8 O (4 at 2.35 and 4 at 2.65 Å) [EuO₈ cube]", "Eu2": "7 O at 2.23 to 2.57 Å [distorted EuO₇ pentagonal bipyramid; 2 more O at 3.39 Å]", "Ru": "6 O (4 at 1.95 and 2 at 1.96 Å) [RuO₆ octahedron, angles 86 to 94°]", "O1": "2 Ru at 1.96 Å (144° apart) and 2 Eu at 2.57 Å", "O2": "4 Eu (1 at 2.23, 1 at 2.25 and 2 at 2.35 Å)", "O3": "1 Ru at 1.95 Å and 3 Eu (1 at 2.38, 1 at 2.41 and 1 at 2.65 Å)"}, "shortest_distances_of_other_pairs_Å": {"Eu–Ru": 3.38, "Eu–Eu": 3.66, "Ru–Ru": 3.73}, "lowest_mixture_of_other_formulas": [{"formula": "Eu5Ru2O12", "space_group": "C2/m", "share_of_atoms": 0.74, "formation_energy_eV_per_atom": -2.536, "structure_is_by_analogy": true}, {"formula": "Eu6RuO12", "space_group": "R-3", "share_of_atoms": 0.247, "formation_energy_eV_per_atom": -2.741, "structure_is_by_analogy": true}, {"formula": "O2", "share_of_atoms": 0.013}], "energy_above_that_mixture_meV_per_atom": -24}, "measured": ["Measured at 294 K: a = 10.693 Å, b = 7.309 Å and c = 7.411 Å (Gemmill et al., Inorganic Chemistry, 2004; COD 4311254). The relaxed volume is 0.3% larger. In the measured cell, the relaxed fractional coordinates put every atom within 0.04 Å of its measured place.", "Measured: volume 13.16 Å³/atom (294 K, diffraction)."], "notes_on_the_results": {"notes": ["Through its 8 O, Eu1 shares edges with 10 Eu and 2 Ru. Through its 7 O, Eu2 shares edges with 6 Eu and 2 Ru, and corners with 3 Eu and 2 Ru. Through its 6 O, Ru shares edges with 6 Eu, and corners with 4 Eu and 2 Ru (Ru–O–Ru 144°).", "The relaxed crystal is itself among the listed phases, one from the Materials Project, and the Materials Project or the COD lists a sample in its space group.", "Its Eu has a moment of about 6 μB, which marks it as trivalent, or nearly so. The real trivalent ion has no moment in its ground state, since its orbital moment, which is left out here, cancels its spin. r²SCAN also puts its one empty majority-spin 4f level at or just above the Fermi level, which closes any real gap or makes it far too narrow."]}, "run_times": {"relaxation_and_ground_state": ["r²SCAN single point, 9 runs (22 atoms, spin-polarised): from 26 s to 49 s (both of those: 60 k-points, light settings) on 4 vCPUs (AMD EPYC), summing to 5.5 min.", "r²SCAN single point, 44 runs (spin-polarised): from 9 s (22 atoms, 60 k-points, light settings) to 49 s (44 atoms, 64 k-points) on 16 vCPUs (AMD EPYC), summing to 14 min.", "r²SCAN relaxation, 3 runs (spin-polarised, 5 steps): from 23 s (22 atoms, 60 k-points) to 37 s (22 atoms, 128 k-points) on 16 vCPUs (AMD EPYC), summing to 93 s.", "r²SCAN single point with band energies, 2 runs (44 atoms, 64 k-points, spin-polarised): 72 s (bands at 37 k-points) and 1.7 min (bands at 72 k-points) on 16 vCPUs (AMD EPYC).", "Together these used 5.4 vCPU-hours."]}}